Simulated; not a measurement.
{"material": "anatase TiO₂ with 2 Sc for Ti and 2 interstitial H in 8 formula units, in the lowest arrangement found, stress-free", "wanted": "its permittivity, soft modes and gap, as a capacitor's dielectric", "series": ["anatase TiO₂ with 2 M for Ti and 2 interstitial H in 8 formula units, in the lowest arrangement found, stress-free: M changes", "anatase TiO₂ with 2 Sc for Ti in 8 formula units, made neutral, in the lowest arrangement found, stress-free: what makes it neutral changes", "anatase TiO₂ with n times 1 Sc for Ti and 1 interstitial H, in the lowest arrangement found, stress-free: the share changes"], "method": "Plane-wave PAW DFT in VASP 6.6.1 (a patched build, r10), at 0 K and without spin, in a neutral periodic cell, Ti₆Sc₂H₂O₁₆. It has a cutoff of 600 eV, mostly the GW potentials, a correction for Pulay stress, and 8 k-points, moved a quarter of a step off Γ. The learned potential PET-MAD relaxed all 266 distinct arrangements of the added and missing atoms. It then searched for distortions from 222 shaken starts, and PBEsol relaxed its lowest 6 minima and went on from the lowest. The arrangements had two searches, of which the second and longer favoured symmetric ones, and replaced the first only if PBEsol put it 3 meV per formula unit lower. Each functional relaxed the atoms and the lattice itself, and went on downhill wherever a vibration at Γ was unstable, alone or with a strain, whose stiffness was taken from the learned potential. So only distortions with this cell's period were tried. Force constants are by central differences: along all 75 directions in PBEsol, and along the soft and polar ones (18 in r²SCAN+rVV10 and 24 in the LDA) in the others, with PBEsol's between the rest. Optical permittivities and Born charges are by perturbation theory, which VASP doesn't have for meta-GGAs. So each permittivity that is labelled r²SCAN+rVV10 has that functional's structure and forces, but PBEsol's optical part and Born charges on that structure. For fields of 1 MV/cm, the atoms are relaxed at fixed strain under the field's forces on their zero-field Born charges, with the symmetry that the field leaves. Gaps are on a finer mesh through Γ. A hybrid's is for the r²SCAN+rVV10 structure, as PBEsol's gap there plus the hybrid's change from it on a coarse mesh. The dielectric-dependent hybrid is PBE0 with its share of exact exchange set to 1 over PBEsol's mean optical permittivity there.", "definitions": "Permittivities are relative and at fixed strain, for one domain with classical ions at 0 K, and have no part from moving walls, hopping defects or carriers. a, b and c are the conventional axes of the ideal anatase structure, as this cell deforms them. Where it shears them, values along a, b and c are along the three perpendicular directions that lie nearest to them. A mean is a third of the trace. A numerical range is for every force constant being 0.1 eV/Å² stiffer or softer, and a permittivity is given as over a value where a direction that carries a dipole is too flat to resolve. The permittivity between two fields is the change in electric displacement over the change in field, each applied to the relaxed cell. An axis's soft mode is the lowest transverse vibration that gives at least a tenth of the ions' permittivity along it, or else the one that gives most. Where several give about a tenth, a slight change in the forces can change which that is. A negative frequency is an imaginary one. A polar distortion is one that allows a polarisation which the ions on their ideal sites wouldn't, and may be only a dopant's off-centring. Shifts are from the nearest ideal sites, less the anions' mean shift. Their polarisation has no part from the electrons, and includes that of the atoms that move around a dopant or vacancy, which isn't ferroelectricity. Space groups hold within 0.012 Å, and coordinations are Hoppe's effective ones. A cell's framework is the bonds of the cations on Ti's sites, up to 1.3 times each one's mean length. The cell counts as its phase while it keeps most of the ideal framework's bonds, gains few others, and keeps roughly its shape, so it may be tilted, distorted, or rebuilt around a dopant.", "known_errors": ["Against measurements, where the first method is judged by marks that were set beforehand. In these checks alone, a cell with any polar distortion counts as having a 1/ε of 0, since none of the measured crystals is ferroelectric.", "1/ε of rutile, anatase, SnO₂ and GeO₂ at room temperature, in r²SCAN+rVV10, PBEsol and the LDA: 7 values are off by a mean 27%, 31% and 21%, or with signs −23%, −31% and −19% (mark 20%). That misses.", "1/ε of rutile, titanates and BaZrO₃ under 50 K, in r²SCAN+rVV10, PBEsol and the LDA: 6 values are off by a mean 32%, 49% and 31%, or with signs −27%, −49% and −2.7% (mark 20%). That misses.", "1/ε between undoped oxides or their axes, in r²SCAN+rVV10, PBEsol and the LDA: 20 changes are off by 23%, 24% and 26% of their mean size (mark 50%); the sign is right in 20, 20 and 20 of 20 (mark 80%). That passes. Scored again afterwards, with each polar cell's own permittivity: 20 changes are off by 24%, 26% and 26% of their mean size; the sign is right in 20, 19 and 20 of 20.", "1/ε with doping or alloying, in rutile, perovskites and MgO, where Al in rutile has only a sign, in r²SCAN+rVV10, PBEsol and the LDA: 7 changes are off by 132%, 122% and 136% of their mean size (mark 50%); the sign is right in 8, 5 and 7 of 10 (mark 80%). That misses. Scored again afterwards, with each polar cell's own permittivity: 7 changes are off by 62%, 72% and 63% of their mean size; the sign is right in 8, 6 and 7 of 10.", "SrTiO₃'s permittivity between ±1 MV/cm at room temperature, from a fit that is probably extrapolated, and which of two directions in rutile a field lowers more, in r²SCAN+rVV10, PBEsol and the LDA: 1 value is off by 39%, 54% and 17%, or with signs 39%, 54% and 17% (mark 30%); the sign is right in 1, 1 and 1 of 1 (mark 100%). That misses.", "Undoped oxides' soft modes at room temperature, in r²SCAN+rVV10, PBEsol and the LDA: 11 values are off by a mean 17%, 27% and 15%, or with signs −14%, −27% and −9% (mark 15%). That misses.", "Undoped oxides' lattice constants at room temperature, in r²SCAN+rVV10, PBEsol and the LDA: 12 values are off by a mean 0.2%, 0.3% and 1.2%, or with signs −0.2%, −0.3% and −1.2% (mark 0.5%). That passes.", "Undoped oxides' optical permittivity, which for the first method is PBEsol's on its structure, in r²SCAN+rVV10, PBEsol and the LDA: 7 values are off by a mean 15%, 16% and 15%, or with signs 15%, 16% and 15% (mark 10%). That misses.", "Undoped oxides' gaps, mostly optical ones, in HSE06, the dielectric-dependent hybrid, r²SCAN+rVV10, PBEsol and the LDA: 18 values are off by a mean 8%, 6%, 29%, 42% and 40%, or with signs −2.6%, 3.0%, −29%, −42% and −40% (mark 10%); 11 changes are off by 38%, 20%, 38%, 48% and 43% of their mean size (mark 50%); the sign is right in 10, 11, 10, 9 and 10 of 11 (mark 80%). That passes.", "A ferroelectric cell's permittivity is that of one frozen domain. So a dopant or strain that makes it more polar can lower it here, and yet raise it at room temperature, by bringing the Curie point nearer. No such permittivity has a check against measurements.", "A finer k-mesh moved a soft mode's force constant by up to 0.1 eV/Å² in rutile, anatase and SrTiO₃, which is about 3% of a permittivity of 100, and 30% of one of 1,000. Equivalent axes can differ by as much. Four cases were repeated whole on finer meshes, which moved their gaps by under 1%.", "In the first 63 repeats in Quantum ESPRESSO, with other potentials, PBEsol's 1/ε differed by a median 3%. Soft crystals differed more: KTaO₃'s permittivity was about 330 here and 2,500 there, and BaO's 109 and 75.", "A doped cell is one arrangement, and not an average over them. So the arrangement, and the cell's shape, can decide the sign of a change, and of a trend with the share.", "The learned potential slightly favours polar forms. Of the first 135 cells that were searched again from another seed, two ended lower, by 1 and 4 meV per formula unit. "], "static_permittivity_along_a_b_c": {"r²SCAN+rVV10": [46.3, 45.5, 18.3], "PBEsol": [50.9, 49.0, 19.2], "LDA": [39.6, 37.1, 18.0]}, "mean_static_permittivity": {"r²SCAN+rVV10": 36.7, "PBEsol": 39.7, "LDA": 31.6}, "optical_permittivity_along_a_b_c": {"PBEsol on the r²SCAN+rVV10 structure": [6.09, 5.55, 5.16], "PBEsol": [6.11, 5.55, 5.17], "LDA": [6.27, 5.61, 5.23]}, "along a (the most polarisable axis in PBEsol)": {"static_permittivity's_numerical_range": {"r²SCAN+rVV10": [45.5, 47.0], "PBEsol": [49.9, 51.9], "LDA": [39.1, 40.1]}, "permittivity_between_fields_of_±1_MV_per_cm": {"r²SCAN+rVV10": 45.7, "PBEsol": 50.3, "LDA": 39.3}, "polarisation_gained_in_each_field_uC_per_cm2": {"r²SCAN+rVV10": [3.95, 3.95], "PBEsol": [4.37, 4.37], "LDA": [3.39, 3.39]}, "energy_stored_in_each_field_J_per_cm3": {"r²SCAN+rVV10": [1.95, 1.95], "PBEsol": [2.17, 2.17], "LDA": [1.68, 1.68]}}, "soft_mode_along_a_b_c_per_cm": {"r²SCAN+rVV10": [152, 73, 279], "PBEsol": [136, 71, 270], "LDA": [165, 259, 381]}, "its_share_of_the_ions'_permittivity": {"r²SCAN+rVV10": [0.32, 0.16, 0.12], "PBEsol": [0.11, 0.15, 0.13], "LDA": [0.16, 0.34, 0.29]}, "the_cell's_lowest_and_highest_optical_vibration_per_cm": {"PBEsol": [69, 3360]}, "gap_eV": {"r²SCAN+rVV10": 2.63, "PBEsol": 2.24, "LDA": 2.23, "HSE06": 3.8, "dielectric-dependent hybrid": 3.88}, "dielectric-dependent_hybrid's_share_of_exact_exchange": 0.179, "space_group": {"r²SCAN+rVV10": "P-1", "PBEsol": "P-1", "LDA": "P-1"}, "a_b_c_A": {"r²SCAN+rVV10": [3.825, 3.825, 9.795], "PBEsol": [3.816, 3.82, 9.812], "LDA": [3.768, 3.781, 9.718]}, "angles_deg": {"r²SCAN+rVV10": [90.9, 89.6, 90.9], "PBEsol": [91.0, 89.6, 91.0], "LDA": [90.9, 89.9, 91.1]}, "volume_per_formula_unit_A3": {"r²SCAN+rVV10": 35.82, "PBEsol": 35.75, "LDA": 34.6}, "mean_polar_shift_of_Ti_along_a_b_c_A": {"r²SCAN+rVV10": [0.0, 0.0, 0.0], "PBEsol": [0.0, 0.0, 0.0], "LDA": [0.0, 0.0, 0.0]}, "what_explains_them_in_r²SCAN+rVV10": {"by_element": {"Ti": {"mean_bond_A": 1.939, "shortest_bond_A": 1.833, "coordination": 5.6, "largest_shift_A": 0.24, "mean_PBEsol_born_charge_along_a_b_c_e": [6.35, 5.77, 4.83]}, "Sc": {"mean_bond_A": 2.077, "shortest_bond_A": 2.029, "coordination": 5.9, "largest_shift_A": 0.1, "mean_PBEsol_born_charge_along_a_b_c_e": [4.59, 3.94, 4.49]}, "O": {"largest_shift_A": 0.51, "mean_PBEsol_born_charge_along_a_b_c_e": [-3.05, -2.7, -2.43]}, "H": {"mean_bond_A": 0.977, "shortest_bond_A": 0.977, "coordination": 1.0, "largest_shift_A": 0.49, "mean_PBEsol_born_charge_along_a_b_c_e": [0.73, 0.38, 0.44]}}, "framework's_bonds": {"ideal": 48, "lost": 0, "new": 0}, "valence_edge": {"over_the_mean_potential_at_the_oxygen_cores_eV": 122.33, "elements'_shares": {"O": 0.97}}, "conduction_edge": {"over_the_mean_potential_at_the_oxygen_cores_eV": 124.96, "elements'_shares": {"Ti": 0.97}}}, "changes": {"from": "anatase TiO₂, stress-free", "1000 over the mean static permittivity": {"r²SCAN+rVV10": 6.3, "PBEsol": 5.9, "LDA": 9.3, "methods_agree_on_the_sign": "yes"}, "the permittivity between fields of ±1 MV/cm along the most polarisable axis": {"r²SCAN+rVV10": -11.6, "PBEsol": -12.3, "LDA": -13.8, "methods_agree_on_the_sign": "yes"}, "the gap, in eV": {"r²SCAN+rVV10": 0.08, "PBEsol": 0.1, "LDA": 0.12, "HSE06": 0.11, "dielectric-dependent hybrid": 0.38, "methods_agree_on_the_sign": "yes"}}, "r²SCAN+rVV10_structure": {"cell_A": [[3.794, 3.794, -0.018], [3.856, -3.856, 0.044], [-0.033, 0.078, -9.794]], "fractional_positions": {"Ti": "0.0022 0.5140 0.4968; 0.5010 0.9985 0.4911; 0.2490 0.2515 0.2589; 0.0139 0.9865 0.0223; 0.7361 0.2635 0.7277; 0.7478 0.7360 0.2532", "Sc": "0.2617 0.7504 0.7423; 0.4883 0.4996 0.0077", "O": "0.9917 0.4886 0.2965; 0.9743 0.5224 0.6968; 0.0489 0.0803 0.7896; 0.5068 0.0021 0.2907; 0.2048 0.2687 0.0572; 0.2432 0.2479 0.4593; 0.5452 0.9813 0.6928; 0.0143 0.9821 0.2161; 0.2545 0.7527 0.5272; 0.2658 0.7884 0.9580; 0.4842 0.4616 0.7920; 0.7357 0.2679 0.5339; 0.7757 0.7276 0.0532; 0.7583 0.7614 0.4535; 0.7011 0.1697 0.9604; 0.4955 0.4973 0.2228", "H": "0.1799 0.2040 0.7835; 0.5701 0.0460 0.9665"}}, "run_times": ["a search with the learned potential PET-MAD (26 atoms): 279 s on 16 vCPUs (AMD EPYC).", "a search with the learned potential PET-MAD (26 atoms): 230 s on 32 vCPUs (AMD EPYC).", "PBEsol relaxation in VASP, 7 runs (26 atoms): 121 to 274 s each on 16 vCPUs (AMD EPYC, Intel Xeon).", "PBEsol forces on displaced atoms in VASP, 4 runs (26 atoms): 803 to 1,185 s each on 16 vCPUs (AMD EPYC, Intel Xeon).", "r²SCAN+rVV10 relaxation in VASP (26 atoms): 803 s on 16 vCPUs (AMD EPYC).", "PBEsol permittivity and Born charges by perturbation theory in VASP, 2 runs (26 atoms): 721 to 1,064 s each on 16 vCPUs (AMD EPYC).", "r²SCAN+rVV10 forces on displaced atoms in VASP, 3 runs (26 atoms): 818 to 1,068 s each on 16 vCPUs (AMD EPYC, Intel Xeon).", "r²SCAN+rVV10 relaxation under constant forces in VASP (26 atoms): 826 s on 16 vCPUs (AMD EPYC).", "r²SCAN+rVV10 levels on a fine mesh in VASP (26 atoms): 705 s on 16 vCPUs (AMD EPYC).", "PBEsol relaxation under constant forces in VASP (26 atoms): 284 s on 16 vCPUs (AMD EPYC).", "PBEsol levels on a fine mesh in VASP, 2 runs (26 atoms): 288 to 330 s each on 16 vCPUs (AMD EPYC).", "LDA relaxation in VASP (26 atoms): 258 s on 16 vCPUs (AMD EPYC).", "LDA forces on displaced atoms in VASP, 5 runs (26 atoms): 115 to 626 s each on 16 vCPUs (AMD EPYC, Intel Xeon).", "LDA permittivity and Born charges by perturbation theory in VASP (26 atoms): 918 s on 16 vCPUs (Intel Xeon).", "LDA relaxation under constant forces in VASP (26 atoms): 150 s on 16 vCPUs (AMD EPYC).", "LDA levels on a fine mesh in VASP (26 atoms): 274 s on 16 vCPUs (Intel Xeon).", "HSE06 single point in VASP (26 atoms): 635 s on 32 vCPUs (AMD EPYC).", "dielectric-dependent hybrid single point in VASP (26 atoms): 737 s on 32 vCPUs (AMD EPYC)."]}